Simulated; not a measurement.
{"series": "Ions by the loss of F from GaF₃₋ₙClₙ, in the gas", "what_changes": "the number of F ligands that Cl replaces, n", "about": "These values are gathered from the members' own records, and the series may have further members that aren't given here. A pair of members is compared in the methods that have both. The methods disagree on it if two put it in opposite orders, each by more than any stated margin, and it's otherwise too close to tell if one is within that margin. Signs are counted likewise. A percentage is null where the mean size is within the margin. Agreement between methods doesn't show that they're right.", "quantities": [{"quantity": "the threshold at 0 K of dissociative attachment, with the electron on what is lost, in eV", "methods_and_checks": ["A threshold is the least energy that an electron has to bring for the parts at rest, with no barrier or resonance calculated, and a negative one means that the step gives out energy. Single points in PySCF, in a triple-zeta basis with diffuse functions (quadruple zeta for CCSD(T)), on ωB97X-D3(BJ) structures, with a shared spin–orbit shift and, unless the value is vertical, zero-point energy. A member may never have been made. Each ion has the lowest form that any start reached. Other isomers weren't searched for, and may lie lower. Thresholds of attachment aren't checked against measurements."], "members": [{"member": "e⁻ + GaF3 → GaF2 + F⁻", "ωB97M-V": 1.74, "PBE0-D3(BJ)": 1.73, "r²SCAN-D4": 1.75, "B2GP-PLYP-D3(BJ)": 1.78, "CCSD(T)": 1.91}, {"member": "e⁻ + GaF2Cl → GaFCl + F⁻", "ωB97M-V": 1.78, "PBE0-D3(BJ)": 1.76, "r²SCAN-D4": 1.79, "B2GP-PLYP-D3(BJ)": 1.81, "CCSD(T)": 1.93}, {"member": "e⁻ + GaFCl2 → GaCl2 + F⁻", "ωB97M-V": 1.81, "PBE0-D3(BJ)": 1.77, "r²SCAN-D4": 1.81, "B2GP-PLYP-D3(BJ)": 1.82, "CCSD(T)": 1.94}], "agreement": {"margin": 0.05, "all methods": {"on_each_member's_sign": {"agree": 3, "disagree": 0}, "on_each_pair's_order": {"agree": 0, "disagree": 0, "too_close_to_tell": 3}}, "PBE0-D3(BJ) against ωB97M-V": {"on_each_member's_sign": {"agree": 3, "disagree": 0}, "on_each_pair's_order": {"agree": 0, "disagree": 0, "too_close_to_tell": 3}, "mean_difference": -0.0233, "mean_absolute_difference_as_percent_of_the_mean_size": 1.3, "mean_absolute_difference_in_changes_between_members_as_percent_of_their_mean_size": null}, "r²SCAN-D4 against ωB97M-V": {"on_each_member's_sign": {"agree": 3, "disagree": 0}, "on_each_pair's_order": {"agree": 1, "disagree": 0, "too_close_to_tell": 2}, "mean_difference": 0.00667, "mean_absolute_difference_as_percent_of_the_mean_size": 0.4, "mean_absolute_difference_in_changes_between_members_as_percent_of_their_mean_size": null}, "B2GP-PLYP-D3(BJ) against ωB97M-V": {"on_each_member's_sign": {"agree": 3, "disagree": 0}, "on_each_pair's_order": {"agree": 0, "disagree": 0, "too_close_to_tell": 3}, "mean_difference": 0.0267, "mean_absolute_difference_as_percent_of_the_mean_size": 1.5, "mean_absolute_difference_in_changes_between_members_as_percent_of_their_mean_size": null}, "CCSD(T) against ωB97M-V": {"on_each_member's_sign": {"agree": 3, "disagree": 0}, "on_each_pair's_order": {"agree": 0, "disagree": 0, "too_close_to_tell": 3}, "mean_difference": 0.15, "mean_absolute_difference_as_percent_of_the_mean_size": 8.4, "mean_absolute_difference_in_changes_between_members_as_percent_of_their_mean_size": null}}}, {"quantity": "the threshold at 0 K of dissociative ionisation, in eV", "methods_and_checks": ["A threshold is the least energy that an electron has to bring for the parts at rest, with no barrier or resonance calculated, and a negative one means that the step gives out energy. Single points in PySCF, in a triple-zeta basis with diffuse functions (quadruple zeta for CCSD(T)), on ωB97X-D3(BJ) structures, with a shared spin–orbit shift and, unless the value is vertical, zero-point energy. A member may never have been made. Each ion has the lowest form that any start reached. Other isomers weren't searched for, and may lie lower. The check that follows covers only the members that are marked as within it. On 16 measured thresholds of dissociative ionisation (of halomethanes, three hydrides and three carbonyls), ωB97M-V is off by a mean of 0.25 eV (2.1%), which passes the limit of 3% that was set beforehand, as do its trends."], "members": [{"member": "e⁻ + GaF3 → GaF2⁺ + F + 2 e⁻", "ωB97M-V": 14.33, "PBE0-D3(BJ)": 14.25, "r²SCAN-D4": 14.42, "B2GP-PLYP-D3(BJ)": 14.37, "CCSD(T)": 14.48}, {"member": "e⁻ + GaF2Cl → GaFCl⁺ + F + 2 e⁻", "ωB97M-V": 13.74, "PBE0-D3(BJ)": 13.65, "r²SCAN-D4": 13.85, "B2GP-PLYP-D3(BJ)": 13.77, "CCSD(T)": 13.89}, {"member": "e⁻ + GaFCl2 → GaCl2⁺ + F + 2 e⁻", "ωB97M-V": 13.27, "PBE0-D3(BJ)": 13.17, "r²SCAN-D4": 13.37, "B2GP-PLYP-D3(BJ)": 13.28, "CCSD(T)": 13.4}], "agreement": {"margin": 0.05, "all methods": {"on_each_member's_sign": {"agree": 3, "disagree": 0}, "on_each_pair's_order": {"agree": 3, "disagree": 0}}, "PBE0-D3(BJ) against ωB97M-V": {"on_each_member's_sign": {"agree": 3, "disagree": 0}, "on_each_pair's_order": {"agree": 3, "disagree": 0}, "mean_difference": -0.09, "mean_absolute_difference_as_percent_of_the_mean_size": 0.7, "mean_absolute_difference_in_changes_between_members_as_percent_of_their_mean_size": 1.9}, "r²SCAN-D4 against ωB97M-V": {"on_each_member's_sign": {"agree": 3, "disagree": 0}, "on_each_pair's_order": {"agree": 3, "disagree": 0}, "mean_difference": 0.1, "mean_absolute_difference_as_percent_of_the_mean_size": 0.7, "mean_absolute_difference_in_changes_between_members_as_percent_of_their_mean_size": 1.9}, "B2GP-PLYP-D3(BJ) against ωB97M-V": {"on_each_member's_sign": {"agree": 3, "disagree": 0}, "on_each_pair's_order": {"agree": 3, "disagree": 0}, "mean_difference": 0.0267, "mean_absolute_difference_as_percent_of_the_mean_size": 0.2, "mean_absolute_difference_in_changes_between_members_as_percent_of_their_mean_size": 2.8}, "CCSD(T) against ωB97M-V": {"on_each_member's_sign": {"agree": 3, "disagree": 0}, "on_each_pair's_order": {"agree": 3, "disagree": 0}, "mean_difference": 0.143, "mean_absolute_difference_as_percent_of_the_mean_size": 1.0, "mean_absolute_difference_in_changes_between_members_as_percent_of_their_mean_size": 1.9}}}, {"quantity": "the threshold at 0 K of dissociative attachment, with the electron on what remains, in eV", "methods_and_checks": ["A threshold is the least energy that an electron has to bring for the parts at rest, with no barrier or resonance calculated, and a negative one means that the step gives out energy. Single points in PySCF, in a triple-zeta basis with diffuse functions (quadruple zeta for CCSD(T)), on ωB97X-D3(BJ) structures, with a shared spin–orbit shift and, unless the value is vertical, zero-point energy. A member may never have been made. Each ion has the lowest form that any start reached. Other isomers weren't searched for, and may lie lower. Thresholds of attachment aren't checked against measurements."], "members": [{"member": "e⁻ + GaF3 → GaF2⁻ + F", "ωB97M-V": 2.14, "PBE0-D3(BJ)": 2.16, "r²SCAN-D4": 2.27, "B2GP-PLYP-D3(BJ)": 2.3, "CCSD(T)": 2.35}, {"member": "e⁻ + GaF2Cl → GaFCl⁻ + F", "ωB97M-V": 2.07, "PBE0-D3(BJ)": 2.08, "r²SCAN-D4": 2.2, "B2GP-PLYP-D3(BJ)": 2.21, "CCSD(T)": 2.25}, {"member": "e⁻ + GaFCl2 → GaCl2⁻ + F", "ωB97M-V": 2.03, "PBE0-D3(BJ)": 2.02, "r²SCAN-D4": 2.16, "B2GP-PLYP-D3(BJ)": 2.14, "CCSD(T)": 2.19}], "agreement": {"margin": 0.05, "all methods": {"on_each_member's_sign": {"agree": 3, "disagree": 0}, "on_each_pair's_order": {"agree": 2, "disagree": 0, "too_close_to_tell": 1}}, "PBE0-D3(BJ) against ωB97M-V": {"on_each_member's_sign": {"agree": 3, "disagree": 0}, "on_each_pair's_order": {"agree": 2, "disagree": 0, "too_close_to_tell": 1}, "mean_difference": 0.00667, "mean_absolute_difference_as_percent_of_the_mean_size": 0.6, "mean_absolute_difference_in_changes_between_members_as_percent_of_their_mean_size": 27.3}, "r²SCAN-D4 against ωB97M-V": {"on_each_member's_sign": {"agree": 3, "disagree": 0}, "on_each_pair's_order": {"agree": 2, "disagree": 0, "too_close_to_tell": 1}, "mean_difference": 0.13, "mean_absolute_difference_as_percent_of_the_mean_size": 6.3, "mean_absolute_difference_in_changes_between_members_as_percent_of_their_mean_size": 0.0}, "B2GP-PLYP-D3(BJ) against ωB97M-V": {"on_each_member's_sign": {"agree": 3, "disagree": 0}, "on_each_pair's_order": {"agree": 2, "disagree": 0, "too_close_to_tell": 1}, "mean_difference": 0.137, "mean_absolute_difference_as_percent_of_the_mean_size": 6.6, "mean_absolute_difference_in_changes_between_members_as_percent_of_their_mean_size": 45.5}, "CCSD(T) against ωB97M-V": {"on_each_member's_sign": {"agree": 3, "disagree": 0}, "on_each_pair's_order": {"agree": 2, "disagree": 0, "too_close_to_tell": 1}, "mean_difference": 0.183, "mean_absolute_difference_as_percent_of_the_mean_size": 8.8, "mean_absolute_difference_in_changes_between_members_as_percent_of_their_mean_size": 45.5}}}]}